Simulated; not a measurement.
{"series": "In through monolayer 1H-MoS₂ with two S vacancies, one in each face and as close as they can be, under biaxial tension", "what_changes": "the strain", "about": "These values are gathered from the members' own records, and the series may have further members that aren't given here. A pair of members is compared in the methods that have both. The methods disagree on it if two put it in opposite orders, each by more than any stated margin, and it's otherwise too close to tell if one is within that margin. Signs are counted likewise. A percentage is null where the mean size is within the margin. Agreement between methods doesn't show that they're right.", "quantities": [{"quantity": "the barrier for one neutral atom to pass through, from where it lands on the upper face (0 where it falls into the opening; a low one can hide a deep trap, as it leaves out the energy to get away), in eV", "methods_and_checks": ["Plane-wave PAW DFT in our DFT code, on a neutral, free-standing sheet. r²SCAN+rVV10 (in TaS₂ and NbS₂, rev-vdW-DF2) relaxed the minima and paths, which the learned potential PET-MAD-S 1.6 proposed, and the other functionals are single points at its structures. The barriers are unchecked, as we found no measured one for a metal's passage through a known opening. Against related measurements, mostly on supported sheets or bulk crystals, r²SCAN+rVV10 missed two of our marks. Taking a top under the free atom's energy plus 0.3 eV as passable, it gave 4 of 5 reported outcomes (3 of them inferred with DFT's help), but not the only one that was blocked, Au at bilayer silica. For K on graphene it gave a binding 46% (0.46 eV) stronger, and a height just over 7% lower, than those on graphite, against marks of 25% and 7%. It met our marks on 6 bond lengths in graphene's holes (1.2% off on average; 4 are EXAFS fits of N-doped carbon powders) and on adatoms' sites and magnetism (5 of 6 right, but not Co's site). The search can miss a lower path or minimum. A second one, with other random starts and twice the effort, moved 5 of 58 random cases' barriers by over 0.1 eV: one down by 0.4 eV (53%), and four up by 8 to 14%. Another learned potential led DFT to a barrier over 0.1 eV lower in 2 of 27 (by 4 to 5%), and to such a deeper minimum in 1 of 28 (by 7% of its binding). Cells about twice as large moved 10 barriers by 0.05 eV on average (1.5% of their mean, but 45% of the smallest), and their binding energies by up to 7%, though the cases that depend most on the k-mesh weren't among them. In 4 cases VASP, on the same structures, differed by up to 0.02 eV in the barrier (at most 8%) and up to 0.13 eV in the binding energy (29% of that one)."], "members": [{"member": "0%", "r²SCAN+rVV10": 4.25, "HSE06+rVV10": 3.5, "rev-vdW-DF2": 4.47, "RPBE": 4.92}, {"member": "2%", "r²SCAN+rVV10": 2.82, "HSE06+rVV10": 2.34, "rev-vdW-DF2": 2.95, "RPBE": 3.26}, {"member": "4%", "note": "In r²SCAN+rVV10 the cell's moment is 1 μB at the upper landing and 3 at the top, so the barrier assumes that the spin changes freely on the way. At the top an electronic state lies 0.07 eV under the one that the band followed. Its energy is given, though the structure isn't that state's own saddle.", "r²SCAN+rVV10": 1.57, "HSE06+rVV10": 0.92, "rev-vdW-DF2": 1.98, "RPBE": 2.23}, {"member": "6%", "note": "In r²SCAN+rVV10 the cell's moment is 1 μB at the upper landing and 3 at the top, so the barrier assumes that the spin changes freely on the way. In r²SCAN+rVV10 the opening holds the atom 1.3 eV more tightly than the perfect sheet does, so getting away costs more than passing. At the top an electronic state lies 0.05 eV under the one that the band followed. Its energy is given, though the structure isn't that state's own saddle.", "r²SCAN+rVV10": 0.6, "HSE06+rVV10": 0.16, "rev-vdW-DF2": 1.13, "RPBE": 1.22}], "agreement": {"margin": 0.1, "all methods": {"on_each_member's_sign": {"agree": 4, "disagree": 0}, "on_each_pair's_order": {"agree": 6, "disagree": 0}}, "HSE06+rVV10 against r²SCAN+rVV10": {"on_each_member's_sign": {"agree": 4, "disagree": 0}, "on_each_pair's_order": {"agree": 6, "disagree": 0}, "mean_difference": -0.58, "mean_absolute_difference_as_percent_of_the_mean_size": 25.1, "mean_absolute_difference_in_changes_between_members_as_percent_of_their_mean_size": 9.0}, "rev-vdW-DF2 against r²SCAN+rVV10": {"on_each_member's_sign": {"agree": 4, "disagree": 0}, "on_each_pair's_order": {"agree": 6, "disagree": 0}, "mean_difference": 0.323, "mean_absolute_difference_as_percent_of_the_mean_size": 14.0, "mean_absolute_difference_in_changes_between_members_as_percent_of_their_mean_size": 11.4}, "RPBE against r²SCAN+rVV10": {"on_each_member's_sign": {"agree": 4, "disagree": 0}, "on_each_pair's_order": {"agree": 6, "disagree": 0}, "mean_difference": 0.597, "mean_absolute_difference_as_percent_of_the_mean_size": 25.9, "mean_absolute_difference_in_changes_between_members_as_percent_of_their_mean_size": 6.0}}}, {"quantity": "the atom's binding energy in the deepest minimum that was found at the opening with the sheet's atoms in their places, from the free atom (positive where it binds), in eV", "methods_and_checks": ["Plane-wave PAW DFT in our DFT code, on a neutral, free-standing sheet. r²SCAN+rVV10 (in TaS₂ and NbS₂, rev-vdW-DF2) relaxed the minima and paths, which the learned potential PET-MAD-S 1.6 proposed, and the other functionals are single points at its structures. The barriers are unchecked, as we found no measured one for a metal's passage through a known opening. Against related measurements, mostly on supported sheets or bulk crystals, r²SCAN+rVV10 missed two of our marks. Taking a top under the free atom's energy plus 0.3 eV as passable, it gave 4 of 5 reported outcomes (3 of them inferred with DFT's help), but not the only one that was blocked, Au at bilayer silica. For K on graphene it gave a binding 46% (0.46 eV) stronger, and a height just over 7% lower, than those on graphite, against marks of 25% and 7%. It met our marks on 6 bond lengths in graphene's holes (1.2% off on average; 4 are EXAFS fits of N-doped carbon powders) and on adatoms' sites and magnetism (5 of 6 right, but not Co's site). The search can miss a lower path or minimum. A second one, with other random starts and twice the effort, moved 5 of 58 random cases' barriers by over 0.1 eV: one down by 0.4 eV (53%), and four up by 8 to 14%. Another learned potential led DFT to a barrier over 0.1 eV lower in 2 of 27 (by 4 to 5%), and to such a deeper minimum in 1 of 28 (by 7% of its binding). Cells about twice as large moved 10 barriers by 0.05 eV on average (1.5% of their mean, but 45% of the smallest), and their binding energies by up to 7%, though the cases that depend most on the k-mesh weren't among them. In 4 cases VASP, on the same structures, differed by up to 0.02 eV in the barrier (at most 8%) and up to 0.13 eV in the binding energy (29% of that one)."], "members": [{"member": "0%", "r²SCAN+rVV10": 2.56, "HSE06+rVV10": 2.78, "rev-vdW-DF2": 2.4, "RPBE": 1.75}, {"member": "2%", "r²SCAN+rVV10": 2.69, "HSE06+rVV10": 2.94, "rev-vdW-DF2": 2.52, "RPBE": 1.88}, {"member": "4%", "note": "At the top an electronic state lies 0.07 eV under the one that the band followed. Its energy is given, though the structure isn't that state's own saddle.", "r²SCAN+rVV10": 2.83, "HSE06+rVV10": 3.12, "rev-vdW-DF2": 2.63, "RPBE": 2.0}, {"member": "6%", "note": "At the top an electronic state lies 0.05 eV under the one that the band followed. Its energy is given, though the structure isn't that state's own saddle.", "r²SCAN+rVV10": 3.64, "HSE06+rVV10": 5.06, "rev-vdW-DF2": 2.64, "RPBE": 1.69}], "agreement": {"margin": 0.1, "all methods": {"on_each_member's_sign": {"agree": 4, "disagree": 0}, "on_each_pair's_order": {"agree": 3, "disagree": 2, "too_close_to_tell": 1}}, "HSE06+rVV10 against r²SCAN+rVV10": {"on_each_member's_sign": {"agree": 4, "disagree": 0}, "on_each_pair's_order": {"agree": 6, "disagree": 0}, "mean_difference": 0.545, "mean_absolute_difference_as_percent_of_the_mean_size": 18.6, "mean_absolute_difference_in_changes_between_members_as_percent_of_their_mean_size": 107.7}, "rev-vdW-DF2 against r²SCAN+rVV10": {"on_each_member's_sign": {"agree": 4, "disagree": 0}, "on_each_pair's_order": {"agree": 5, "disagree": 0, "too_close_to_tell": 1}, "mean_difference": -0.383, "mean_absolute_difference_as_percent_of_the_mean_size": 13.1, "mean_absolute_difference_in_changes_between_members_as_percent_of_their_mean_size": 75.4}, "RPBE against r²SCAN+rVV10": {"on_each_member's_sign": {"agree": 4, "disagree": 0}, "on_each_pair's_order": {"agree": 3, "disagree": 2, "too_close_to_tell": 1}, "mean_difference": -1.1, "mean_absolute_difference_as_percent_of_the_mean_size": 37.5, "mean_absolute_difference_in_changes_between_members_as_percent_of_their_mean_size": 101.8}}}]}